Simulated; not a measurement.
{"material": "amorphous SiO₂/largely crystalline HfO₂ with an oxide layer of 50% Bi and 50% La", "family": "dipole layers between amorphous silica and largely crystalline hafnia", "design": {"dopant": "La", "codopant": "Bi", "share": 50}, "added_cations_1e14_per_cm2": {"Bi": 3.63, "La": 3.63}, "method": "Learned potentials made this structure. NEP89 quenched the two films, and PET-MAD relaxed them, and then, with every mass set to 25 u, melted the middle of the stack at 5000 K, held it at 3200 K for 4.5 ps, cooled it to 1400 K in 9 ps and then to 100 K, and relaxed it. r²SCAN at 500 eV (PAW, Γ point, dipole correction) then relaxed it for up to 12 steps, towards 0.12 eV/Å. Atoms tagged 0 stayed where the potentials put them, and those tagged 2 moved as one body. The undoped stacks' and crystalline oxides' values were calculated beforehand in the DFT code, with the same PAW files. A threshold shift is the vacuum step of a blank, which is the same stack with a layer of HfO₂, less this stack's.", "check_against_measurements": "This method missed its check: for six elements, differences between mean shifts were 0.32 V off, where 0.25 was allowed and predicting no change gives 0.44. That supports a large change's direction, and not its size. The other quantities are unchecked. No measured shift was compared for Bi.", "limits": "There is no silicon channel, gate metal or fixed charge, and the layer was put at the interface by hand. The potentials have no explicit long-range electrostatics. PET-MAD's energies favour large dipoles more than r²SCAN's do, so it probably exaggerates differences between layers. The slab's free faces can set its gap. The melt's height is fixed by an assumed volume for each oxide, which the added thickness mostly repeats.", "note": "This is one small glass. Its step scatters from glass to glass by 0.6 to 1.2 V, depending on the layer, so only the mean of many is a prediction. A state's shares are as the DFT code divides it among the atoms, and another division would give other shares.", "zero_of_the_shifts": "The blank only adds HfO₂ to HfO₂, which should shift nothing, yet its vacuum step lies 0.26 ± 0.05 V from that of the stack with no layer, for an unknown cause. So the zero of these shifts is unsure by about that much, and those from the blank were mostly more negative than the measured ones.", "threshold_shift_of_all_cells_V": {"mean": -0.727, "standard_error": 0.077, "cells": 128, "mean_from_the_stack_with_no_layer": -0.463}, "r2SCAN": {"vacuum_step_hafnia_less_silica_eV": -0.763, "slab_gap_eV": 3.491, "highest_filled_state_shares": {"O": 0.95, "Si": 0.0, "Hf": 0.05, "Bi": 0.0, "La": 0.0}, "lowest_empty_state_shares": {"O": 0.45, "Si": 0.03, "Hf": 0.01, "Bi": 0.43, "La": 0.08}, "threshold_shift_V": -1.236, "largest_force_left_eV_per_angstrom": 0.078, "dopants": {"Bi": {"effective_coordination_number": 3.8, "oxygen_bond_angstrom": 2.222, "share_of_its_oxygens_on_Si": 0.4, "share_of_its_oxygens_on_Hf": 0.53}, "La": {"effective_coordination_number": 5.16, "oxygen_bond_angstrom": 2.402, "share_of_its_oxygens_on_Si": 0.39, "share_of_its_oxygens_on_Hf": 0.61}}, "Si_O_Si_bridges": 43, "oxygens_on_one_Si": 10, "O_O_bonds": 0}, "HSE06_on_that_structure": {"vacuum_step_hafnia_less_silica_eV": -0.835, "slab_gap_eV": 4.509}, "structure_from_the_learned_potentials": {"cell_angstrom": [10.5, 10.5, 29.0], "elements": "O O O O Si O O Si O O O Si O O Si O O Si O O O O O O O O O O Si O Si O Si O O Si O Si O O O O Si O Si O O Si O O Si Si Si O O Si O O O O O Si Si O Si Si O Si Si Si O O O O O O O O O O O Hf Hf O Hf Hf O O O O O O O O O O O O O Hf O Hf O Hf O O O Hf O O O O Hf O O O O O Hf O Hf O Hf Hf Hf Hf Hf Hf Hf Hf O O O Hf Hf O O Hf O O O Hf O Hf O O Bi Bi O La Bi O La O O O La O O O O O Bi La", "tags": "10111101010011110011001101001001100010001001010101010111000000010100100111211111222121211122212122222212121112221111221211211111212212222222111211111111111111111111", "positions_angstrom": [[1.072, 1.857, 9.783], [8.316, 8.392, 5.256], [5.804, 3.582, 10.999], [0.782, 0.862, 14.118], [10.164, 1.878, 13.613], [1.411, 4.17, 11.086], [6.318, 6.711, 5.078], [5.203, 2.201, 11.579], [1.421, 1.264, 5.331], [6.137, 9.323, 10.038], [6.534, 1.057, 5.756], [5.37, 5.598, 5.769], [3.668, 9.739, 9.985], [4.25, 5.059, 9.373], [7.512, 9.178, 10.858], [8.589, 1.358, 13.85], [9.181, 1.003, 5.398], [1.27, 0.757, 8.628], [7.81, 10.36, 11.887], [10.245, 2.326, 12.028], [0.269, 9.429, 5.532], [5.67, 9.144, 5.564], [7.674, 7.784, 11.666], [3.107, 7.452, 8.865], [2.613, 5.385, 7.372], [6.395, 6.018, 10.478], [7.86, 4.992, 7.934], [8.038, 2.604, 7.114], [5.164, 5.024, 10.689], [3.978, 0.631, 5.532], [2.709, 4.539, 5.988], [8.975, 6.195, 9.85], [2.465, 8.682, 9.773], [3.137, 3.019, 6.285], [5.168, 0.045, 7.83], [8.206, 8.943, 8.156], [1.313, 9.695, 9.192], [0.126, 0.5, 5.915], [1.202, 4.577, 5.396], [2.591, 0.856, 7.701], [10.129, 3.243, 14.502], [9.595, 8.329, 7.578], [6.825, 8.054, 5.839], [4.25, 5.41, 11.982], [2.78, 1.459, 6.2], [5.233, 1.223, 10.297], [8.992, 4.563, 5.594], [7.894, 6.264, 11.058], [10.44, 6.802, 5.604], [6.298, 1.811, 12.766], [10.389, 5.257, 6.076], [1.921, 8.132, 12.844], [3.793, 6.082, 8.213], [0.464, 8.39, 13.49], [9.64, 3.68, 9.746], [7.28, 0.562, 13.246], [3.939, 5.173, 5.1], [8.042, 10.459, 7.591], [7.034, 8.044, 7.468], [0.086, 0.824, 7.527], [4.993, 6.322, 7.17], [9.786, 8.22, 5.962], [7.77, 4.099, 6.584], [8.601, 9.088, 9.701], [9.235, 4.966, 8.803], [5.034, 10.358, 9.446], [6.305, 4.276, 5.926], [5.329, 0.082, 6.207], [0.331, 3.026, 10.659], [7.97, 1.132, 6.479], [10.423, 5.112, 7.711], [1.943, 8.08, 11.193], [4.449, 3.788, 15.867], [6.074, 3.955, 18.216], [5.722, 7.173, 23.868], [9.785, 7.169, 20.251], [5.707, 0.227, 18.249], [9.805, 2.803, 17.583], [4.494, 0.215, 20.341], [1.707, 10.125, 18.542], [8.485, 1.922, 22.106], [1.765, 8.919, 23.495], [4.351, 0.17, 22.395], [7.784, 4.171, 16.367], [9.598, 3.672, 22.395], [5.466, 5.332, 19.716], [5.763, 5.416, 21.912], [4.431, 6.956, 15.87], [7.187, 8.61, 19.114], [6.125, 5.561, 14.418], [8.164, 7.168, 23.921], [2.912, 0.17, 23.919], [3.236, 5.42, 22.107], [6.992, 6.884, 17.058], [0.471, 7.172, 23.867], [9.819, 8.628, 18.092], [5.722, 3.669, 23.87], [0.514, 8.918, 21.91], [2.912, 3.669, 23.923], [1.764, 5.419, 23.495], [8.163, 0.169, 23.919], [7.017, 8.918, 23.496], [4.133, 8.699, 18.175], [1.765, 1.917, 23.495], [1.705, 7.076, 19.093], [0.513, 5.42, 21.908], [9.962, 0.099, 20.254], [0.46, 8.955, 19.681], [4.697, 7.151, 20.266], [3.235, 1.921, 22.106], [8.487, 8.919, 22.106], [8.484, 5.421, 22.105], [10.227, 4.4, 16.258], [4.304, 10.299, 15.971], [1.785, 4.036, 19.036], [7.477, 5.576, 19.504], [8.163, 3.671, 23.922], [5.763, 1.912, 21.913], [5.784, 5.229, 16.47], [0.512, 1.911, 21.911], [3.057, 3.542, 17.255], [7.517, 2.16, 19.403], [7.015, 1.918, 23.497], [5.418, 8.994, 19.777], [2.982, 7.252, 17.458], [0.584, 5.457, 19.712], [3.549, 0.29, 17.755], [8.139, 3.776, 18.492], [4.35, 3.671, 22.399], [5.59, 1.916, 19.656], [2.912, 7.169, 23.92], [5.763, 8.917, 21.912], [4.146, 5.509, 17.989], [9.601, 0.17, 22.393], [7.015, 5.419, 23.497], [3.235, 8.92, 22.105], [0.472, 3.672, 23.864], [4.35, 7.172, 22.396], [5.723, 0.171, 23.868], [0.471, 0.17, 23.867], [3.903, 2.122, 18.487], [8.412, 7.16, 18.509], [9.736, 3.762, 20.19], [9.601, 7.17, 22.393], [2.414, 1.641, 16.515], [1.651, 4.707, 16.363], [0.456, 2.056, 19.482], [4.682, 7.163, 13.805], [9.54, 5.824, 15.045], [7.749, 4.014, 13.973], [2.557, 4.41, 12.812], [4.675, 3.656, 20.373], [0.326, 9.84, 16.244], [3.025, 9.2, 13.366], [6.495, 10.108, 14.228], [3.788, 2.382, 12.346], [6.437, 9.296, 16.495], [8.332, 5.352, 12.275], [8.792, 8.974, 15.589], [1.822, 8.257, 16.28], [9.766, 5.487, 18.064], [2.524, 6.664, 13.389], [9.056, 7.578, 14.03], [3.242, 0.819, 14.31]]}, "structure_after_r2SCAN": {"cell_angstrom": [10.5, 10.5, 29.0], "elements": "O O O O Si O O Si O O O Si O O Si O O Si O O O O O O O O O O Si O Si O Si O O Si O Si O O O O Si O Si O O Si O O Si Si Si O O Si O O O O O Si Si O Si Si O Si Si Si O O O O O O O O O O O Hf Hf O Hf Hf O O O O O O O O O O O O O Hf O Hf O Hf O O O Hf O O O O Hf O O O O O Hf O Hf O Hf Hf Hf Hf Hf Hf Hf Hf O O O Hf Hf O O Hf O O O Hf O Hf O O Bi Bi O La Bi O La O O O La O O O O O Bi La", "tags": "10111101010011110011001101001001100010001001010101010111000000010100100111211111222121211122212122222212121112221111221211211111212212222222111211111111111111111111", "positions_angstrom": [[1.091, 1.883, 9.756], [8.316, 8.392, 5.256], [5.865, 3.587, 10.947], [0.81, 0.849, 13.968], [10.156, 1.837, 13.503], [1.359, 4.147, 11.184], [6.318, 6.711, 5.078], [5.252, 2.212, 11.525], [1.421, 1.264, 5.331], [6.146, 9.309, 9.999], [6.534, 1.057, 5.756], [5.37, 5.598, 5.769], [3.674, 9.729, 9.985], [4.24, 5.047, 9.363], [7.524, 9.188, 10.814], [8.603, 1.291, 13.824], [9.181, 1.003, 5.398], [1.27, 0.757, 8.628], [7.88, 10.411, 11.762], [10.142, 2.239, 11.915], [0.269, 9.429, 5.532], [5.67, 9.144, 5.564], [7.63, 7.79, 11.607], [3.12, 7.461, 8.842], [2.613, 5.385, 7.372], [6.394, 6.023, 10.405], [7.86, 4.992, 7.934], [8.038, 2.604, 7.114], [5.179, 5.017, 10.663], [3.978, 0.631, 5.532], [2.709, 4.539, 5.988], [8.982, 6.242, 9.787], [2.463, 8.679, 9.755], [3.137, 3.019, 6.285], [5.168, 0.045, 7.83], [8.206, 8.943, 8.156], [1.32, 9.7, 9.178], [0.126, 0.5, 5.915], [1.202, 4.577, 5.396], [2.591, 0.856, 7.701], [10.141, 3.232, 14.332], [9.595, 8.329, 7.578], [6.825, 8.054, 5.839], [4.295, 5.391, 11.972], [2.78, 1.459, 6.2], [5.268, 1.222, 10.256], [8.992, 4.563, 5.594], [7.888, 6.283, 10.983], [10.44, 6.802, 5.604], [6.343, 1.801, 12.71], [10.389, 5.257, 6.076], [1.928, 8.127, 12.802], [3.793, 6.082, 8.213], [0.482, 8.393, 13.471], [9.633, 3.686, 9.734], [7.317, 0.53, 13.143], [3.939, 5.173, 5.1], [8.042, 10.459, 7.591], [7.034, 8.044, 7.468], [0.086, 0.824, 7.527], [4.993, 6.322, 7.17], [9.786, 8.22, 5.962], [7.77, 4.099, 6.584], [8.63, 9.08, 9.682], [9.235, 4.966, 8.803], [5.036, 10.35, 9.437], [6.305, 4.276, 5.926], [5.329, 0.082, 6.207], [0.32, 3.025, 10.65], [7.97, 1.132, 6.479], [10.423, 5.112, 7.711], [1.913, 8.065, 11.152], [4.59, 3.892, 15.6], [6.207, 4.049, 18.007], [5.87, 7.293, 23.624], [9.91, 7.269, 20.014], [5.845, 0.354, 18.025], [9.918, 2.874, 17.391], [4.609, 0.34, 20.091], [1.861, 10.172, 18.288], [8.633, 2.041, 21.862], [1.913, 9.038, 23.25], [4.499, 0.29, 22.151], [7.885, 4.217, 16.15], [9.747, 3.791, 22.151], [5.621, 5.448, 19.495], [5.911, 5.536, 21.668], [4.648, 7.131, 15.692], [7.325, 8.71, 18.84], [6.288, 5.692, 14.222], [8.312, 7.287, 23.676], [3.061, 0.289, 23.675], [3.384, 5.54, 21.863], [7.123, 6.913, 16.879], [0.62, 7.291, 23.622], [9.992, 8.684, 17.881], [5.87, 3.789, 23.626], [0.663, 9.037, 21.665], [3.061, 3.789, 23.678], [1.912, 5.539, 23.25], [8.312, 0.288, 23.675], [7.165, 9.038, 23.252], [4.305, 8.831, 17.966], [1.913, 2.037, 23.251], [1.867, 7.194, 18.937], [0.661, 5.54, 21.664], [10.129, 0.222, 19.984], [0.624, 9.037, 19.453], [4.846, 7.273, 20.01], [3.384, 2.04, 21.862], [8.635, 9.038, 21.861], [8.632, 5.54, 21.86], [10.347, 4.435, 16.039], [4.363, 10.357, 15.774], [1.902, 4.215, 18.677], [7.633, 5.665, 19.294], [8.312, 3.79, 23.678], [5.911, 2.031, 21.668], [5.921, 5.313, 16.253], [0.66, 2.03, 21.666], [3.18, 3.631, 16.988], [7.661, 2.277, 19.218], [7.164, 2.037, 23.252], [5.583, 9.13, 19.558], [3.18, 7.337, 17.335], [0.709, 5.564, 19.477], [3.676, 0.413, 17.556], [8.27, 3.868, 18.281], [4.498, 3.79, 22.155], [5.725, 2.05, 19.413], [3.061, 7.289, 23.676], [5.912, 9.037, 21.668], [4.273, 5.578, 17.744], [9.749, 0.29, 22.149], [7.164, 5.539, 23.253], [3.384, 9.039, 21.861], [0.621, 3.791, 23.62], [4.499, 7.291, 22.152], [5.871, 0.29, 23.624], [0.62, 0.289, 23.622], [4.037, 2.258, 18.249], [8.562, 7.247, 18.282], [9.903, 3.865, 19.952], [9.749, 7.29, 22.149], [2.547, 1.73, 16.294], [1.777, 4.622, 15.912], [0.589, 2.129, 19.233], [4.784, 7.244, 13.601], [9.665, 5.851, 14.845], [7.774, 3.971, 13.808], [2.564, 4.462, 12.886], [4.801, 3.786, 20.132], [0.452, 9.689, 15.952], [3.045, 9.196, 13.276], [6.523, 9.977, 14.004], [3.84, 2.395, 12.269], [6.466, 9.276, 16.308], [8.381, 5.356, 12.16], [8.824, 8.926, 15.477], [1.938, 8.096, 16.097], [9.906, 5.584, 17.812], [2.564, 6.669, 13.315], [9.026, 7.556, 13.894], [3.266, 0.872, 14.132]]}, "run_times": ["melt and quench of 2 cells with the learned potential PET-MAD, 64 runs (164 atoms): 2,328 to 7,603 s each on 4 vCPUs (AMD EPYC, Intel Xeon).", "r²SCAN relaxation, 128 runs (164 atoms): 131 to 1,027 s each on 16 vCPUs (AMD EPYC, Intel Xeon).", "HSE06 single point, 4 runs (164 atoms): 417 to 1,067 s each on 16 vCPUs (AMD EPYC, Intel Xeon)."]}